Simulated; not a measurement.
{"formula": "Ti3Ir", "space_group": "Pm-3n", "property": "phonon-limited electrical resistivity", "method": {"name": "An attempt at harmonic phonons and their coupling to the electrons by linear response in r²SCAN, without spin–orbit coupling", "program": "dft", "known_error": "In our tests, several metals that have been made had an imaginary phonon in PBEsol, and of the 48 that didn't, three had one in r²SCAN."}, "notes": ["The run wasn't on the structure given, but on the one to which it relaxes again in r²SCAN without moments."], "caution": "The crystal's structure or ground state is in some doubt; see the notes after the results.", "values": {"resistivity_300K_microohm_cm": null}, "structure": {"cell": {"a": 5.004}, "sites": [["Ti", "6c", 0.25, 0, 0.5], ["Ir", "2a", 0, 0, 0]], "relaxed_in": "r²SCAN", "starting_structure": "a measured one from the Crystallography Open Database"}, "ground_state": {"method": "r²SCAN", "program": "dft", "energy_above_hull_meV_per_atom": 0, "magnetic_order": "ferrimagnetic"}, "notes_on_the_results": {"notes": ["No value is given. The ground state has moments, which a run in PBEsol didn't keep, and this calculation is of the crystal without them.", "In r²SCAN it has an imaginary harmonic phonon, of 6.3i meV at q = (0.33, 0, 0) in the reciprocal axes of the cell that is given. The crystal may distort, or be held by its atoms' own motion, or the functional may be wrong. Over the two modes of that frequency, Ti has 94% of the atoms' mean square displacement. Of the mean square motion between Ti and its nearest neighbours (Ti), nearly all is across the bonds. The run stops at the first phonon past about 2.5i meV, so any that it hadn't reached may be more strongly imaginary.", "The remaining notes are on the crystal's structure and ground state.", "DFT often gives a metal weak moments that the real one lacks, so this one's may not be real."]}, "run_times": {"this_property": ["r²SCAN single point, 2 runs (8 atoms): 7 s (5×5×5 k-mesh) and 8 s (686 k-points) on 4 vCPUs (AMD EPYC).", "r²SCAN relaxation (8 atoms, 500 k-points, 5 steps): 13 s on 4 vCPUs (AMD EPYC).", "r²SCAN DFPT electron–phonon coupling with its ground state, Boltzmann resistivity and Eliashberg equations, stopped early after an imaginary phonon (8 atoms, 6×6×6 k-mesh, 3×3×3 q-mesh): 4.1 min on 60 vCPUs (AMD EPYC).", "Together these used 4.1 vCPU-hours."]}}